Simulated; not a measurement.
{"formula": "La6Zn2C", "space_group": "P2_1/c", "property": "magnetic ground state among collinear orders", "method": {"name": "r²SCAN", "program": "dft", "known_error": "On metals with no moment on V to Ni or in an f shell in our tests, it told rightly whether a magnet has a net moment or is an antiferromagnet in 4 of 7, gave moments to 7 of 18 that have no magnetic order, and made weak magnets' moments several times too large. Its competing phases and elements may have used any of our builds. Put on one zero, their energies agreed within 0.13 meV per atom in nine of ten, but about one magnetic run in fifty ended in another state."}, "notes": ["This is the lowest state found from seven collinear starts."], "caution": "Some of these results are doubtful; see the notes after them.", "values": {"magnetic_order": "ferromagnetic", "kind_of_order_is_decided_in_this_method": false, "net_moment_μB_per_formula_unit": 0.34, "magnetisation_T": 0.015, "spin_polarisation_at_fermi_level_percent": -3}, "structure": {"cell": {"a": 6.932, "b": 7.429, "c": 12.608, "beta": 123.69}, "sites": [["La", "4e", 0.1457, 0.2074, 0.4549], ["La", "4e", 0.2492, 0.6922, 0.4495], ["La", "4e", 0.3472, 0.0191, 0.2375], ["Zn", "4e", 0.201, 0.0735, 0.7477], ["C", "2a", 0, 0, 0]], "relaxed_in": "r²SCAN", "starting_structure": "a calculated one from the Alexandria database"}, "ground_state": {"method": "r²SCAN", "program": "dft", "energy_above_hull_meV_per_atom": 32}, "notes_on_the_results": {"notes": ["Its moments are too faint for the states to be ranked, so the kind of order isn't decided.", "The polarisation is averaged over about 0.1 eV, and is negative since it favours the minority spin.", "The moment lies between the atoms. DFT often gives a metal weak moments that the real one lacks, so this one's may not be real."]}}